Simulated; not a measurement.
{"formula": "AuAsSe4", "space_group": "P-1", "property": "Bader charges", "method": {"name": "r²SCAN+rVV10, with Bader's analysis of the density", "program": "our DFT code", "known_error": "In our tests on over 100 crystals, our DFT code's and VASP's mean charges of an element differed by 0.01 e in the median, and by about 0.3 e at most, in perchlorates, where our DFT code's match a calculation with all the electrons."}, "notes": ["A Bader charge is not an oxidation state: in a salt it's usually smaller, and in an alloy it also counts how the atoms share the space.", "Our own script averages the atoms' charges, and gives any maximum of the density on a bond between two like atoms of a non-metal or metalloid to those atoms.", "The values leave out spin–orbit coupling."], "caution": "The crystal's structure or ground state is in some doubt; see the notes after the results.", "structure": {"cell": {"a": 6.005, "b": 7.492, "c": 8.035, "alpha": 81.82, "beta": 97.93, "gamma": 81.14}, "sites": [["Au", "1a", 0, 0, 0], ["Au", "1h", 0.5, 0.5, 0.5], ["As", "2i", 0.1887, 0.7168, 0.7387], ["Se", "2i", 0.1407, 0.2502, 0.136], ["Se", "2i", 0.1503, 0.7395, 0.4442], ["Se", "2i", 0.3333, 0.9597, 0.847], ["Se", "2i", 0.4388, 0.4352, 0.8005]], "relaxed_in": "r²SCAN+rVV10", "starting_structure": "a calculated one from the Alexandria database"}, "values": {"mean_charges_e": {"Au": 0.18, "As": 0.64, "Se": -0.21}, "mean_basin_volumes_Å3": {"Au": 25.3, "As": 18.2, "Se": 31.9}}, "ground_state": {"method": "r²SCAN+rVV10", "program": "our DFT code", "energy_above_hull_meV_per_atom": 112, "magnetic_order": "none"}, "notes_on_the_results": {"notes": ["The remaining notes are on the crystal's structure and ground state.", "The crystal's relaxation moved far from the starting structure.", "At its size, the gap in r²SCAN+rVV10 is typically 20 to 40% too narrow, by our tests, and can be under half the real one."]}, "run_times": {"this_property": ["Our DFT code, r²SCAN+rVV10 single point with Bader charges (12 atoms, 120 k-points): 21 s on 16 vCPUs (AMD EPYC)."]}}